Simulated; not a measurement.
{"formula": "SrGd2Co2O7", "space_group": "P2_1", "property": "band gap", "method": {"name": "HSE06, without phonons or spin–orbit coupling", "program": "dft", "known_error": "In our tests on 44 magnetic insulators of 3d metals, HSE06 missed the measured gap, mostly an edge of absorption, by 0.7 eV on average, and was usually too wide."}, "notes": ["HSE06 can hold up moments and open a false gap in a compound that is really a metal, as many with one d electron or a mixed valence are.", "HSE06 with spin–orbit coupling isn't set up here for magnets.", "Coordinates of k are in the reciprocal axes of the conventional cell.", "The remaining notes are on the crystal's structure and ground state.", "r²SCAN+U can choose the wrong magnetic order, or give one to a crystal that really has none.", "With a U, an order of the d orbitals can distort a crystal far more than it really does."], "caution": "Some of these results are doubtful; see the notes after them.", "structure": {"cell": {"a": 5.452, "b": 5.473, "c": 19.514, "beta": 90.15}, "sites": [["Sr", "2a", 0.0036, 0, 0.2515], ["Sr", "2a", 0.4909, 0.4879, 0.2511], ["Gd", "2a", 0.0207, 0.0125, 0.4314], ["Gd", "2a", 0.0235, 0.011, 0.0685], ["Gd", "2a", 0.4794, 0.4653, 0.0682], ["Gd", "2a", 0.4836, 0.4704, 0.4312], ["Co", "2a", 0.0035, 0.9956, 0.6471], ["Co", "2a", 0.004, 0.9946, 0.848], ["Co", "2a", 0.492, 0.4821, 0.8446], ["Co", "2a", 0.4965, 0.4885, 0.6492], ["O", "2a", 0.0377, 0.0306, 0.7451], ["O", "2a", 0.043, 0.4438, 0.4559], ["O", "2a", 0.0508, 0.4361, 0.0419], ["O", "2a", 0.2408, 0.2506, 0.3429], ["O", "2a", 0.2414, 0.7457, 0.8561], ["O", "2a", 0.2426, 0.2369, 0.6265], ["O", "2a", 0.2428, 0.7371, 0.3588], ["O", "2a", 0.2452, 0.7309, 0.1431], ["O", "2a", 0.2446, 0.7494, 0.6428], ["O", "2a", 0.253, 0.2372, 0.1598], ["O", "2a", 0.2536, 0.244, 0.8736], ["O", "2a", 0.4486, 0.0429, 0.0421], ["O", "2a", 0.4507, 0.0477, 0.4584], ["O", "2a", 0.4708, 0.4593, 0.7504]], "relaxed_in": "r²SCAN+U (U = 2.3 eV on Co)", "starting_structure": "a calculated one from the Materials Project"}, "values": {"band_gap_eV": 1.94, "gap_type": "direct", "valence_top_at": "zone-boundary point k = (0, 0.5, 0)", "conduction_bottom_at": "zone-boundary point k = (0, 0.5, 0)", "least_direct_gap_eV": 1.94, "band_gap_with_spin_orbit_eV": null, "sizes_of_the_largest_moments_within_atomic_spheres_μB": {"Gd": 6.86, "Co": 3.05, "O": 0.12}}, "ground_state": {"method": "r²SCAN+U", "program": "dft", "energy_above_hull_meV_per_atom": 38, "band_gap_eV": 0.57, "magnetic_order": "antiferromagnetic", "kind_of_order_is_decided_in_this_method": false}, "notes_on_the_results": {"notes": ["In HSE06's run a moment on Co fell from 1.56 to 0.14 μB. In many like cases that we examined, a state that kept its moment lay lower in HSE06, so this gap may be a higher state's, and far off.", "The conduction bands are as low at the zone-boundary point k = (0, 0, 0.5), to within 0.01 eV.", "The moments change markedly in HSE06: one on Co is 0.14 μB, against 1.56 μB in r²SCAN+U.", "The remaining notes are on the crystal's structure and ground state.", "The crystal's relaxation began in space group P4_2/mnm with 48 atoms in the primitive cell, and didn't keep that symmetry.", "Against the structure on which the magnetic orders were first compared, the lowest one's relaxation shifts atoms by up to 0.10 Å."]}, "run_times": {"this_property": ["HSE06 single point with band energies, 2 runs (48 atoms, 18 k-points, spin-polarised): 11 min (bands at 8 k-points) and 16 min (bands at 7 k-points) on 32 vCPUs (Intel Xeon).", "PBEsol+U single point, 2 runs (48 atoms, 9 k-points, spin-polarised): 30 to 45 s each on 16 vCPUs (Intel Xeon).", "PBEsol+U search for the lowest filling of the orbitals (48 atoms, 9 k-points, spin-polarised, light settings): 24 min on 16 vCPUs (Intel Xeon).", "Together these used 21 vCPU-hours."]}}